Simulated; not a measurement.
{"material": "amorphous Fe₅₆P₂₄B₂₀", "nominal_atomic_percent": {"B": 20.0, "Fe": 56.0, "P": 24.0}, "how_its_cells_were_made": "The learned potential PET-OMat-S 1.0 cooled 4 melts of about 100 atoms (starting temperature 2200 to 2300 K) at 60 to 63 K/ps, with its pressure corrected to DFT's, to 45% of their starting temperature, and then to 300 K in a few ps. VASP, in r²SCAN at one k-point, with collinear spin from a ferromagnetic start, then relaxed each glass's atoms and volume at 0 K. So fast a quench leaves more disorder than a real glass has, and the composition may really crystallise or unmix.", "cell": "Number 1 of 4. One cell's values scatter about the glass's.", "atoms_in_the_cell": {"B": 20, "Fe": 56, "P": 24}, "structure": {"method": "A learned potential's quench, relaxed in r²SCAN by VASP.", "cubic_cell_side_angstrom": 10.221, "positions_angstrom": {"B": [[7.46, 0.44, 0.33], [0.39, 4.71, 0.13], [2.8, 1.24, 5.61], [3.6, 2.81, 5.36], [0.17, 9.49, 1.7], [1.07, 0.53, 5.91], [2.33, 1.82, 9.46], [5.2, 5.7, 7.07], [3.51, 6.13, 7.42], [6.02, 6.32, 8.5], [0.7, 4.33, 4.38], [1.93, 3.39, 2.31], [6.54, 5.35, 9.91], [2.58, 4.13, 4.55], [7.06, 3.8, 2.32], [8.7, 4.24, 3.04], [0.66, 3.21, 1.14], [1.12, 3.41, 7.43], [2.56, 3.2, 8.48], [7.09, 3.95, 0.53]], "Fe": [[1.86, 1.58, 1.15], [0.27, 4.86, 6.33], [7.06, 9.04, 3.7], [2.93, 10.05, 9.39], [2.79, 2.13, 3.61], [9.4, 5.87, 4.07], [1.71, 1.4, 7.58], [5.53, 7.06, 0.42], [4.48, 4.55, 8.75], [8.51, 9.89, 8.91], [5.15, 3.4, 3.74], [7.12, 6.84, 6.9], [7.76, 7.05, 9.39], [3.12, 5.02, 2.62], [6.34, 2.09, 1.18], [9.48, 0.97, 0.85], [5.27, 4.54, 1.21], [2.53, 7.71, 8.72], [5.35, 3.68, 6.28], [0.22, 2.54, 3.13], [8.91, 3.36, 1.25], [2.11, 8.9, 1.59], [8.41, 8.8, 1.23], [7.98, 3.11, 6.02], [1.01, 8.82, 4.95], [1.27, 2.7, 5.44], [6.99, 4.54, 7.89], [0.49, 4.97, 2.33], [1.54, 6.43, 0.54], [1.97, 5.23, 8.64], [7.75, 5.75, 1.67], [2.89, 4.3, 6.64], [4.2, 5.63, 5.11], [5.65, 0.03, 6.03], [10.16, 6.53, 8.55], [7.96, 2.24, 9.35], [5.97, 9.64, 1.47], [9.47, 10.16, 3.36], [2.82, 9.58, 6.63], [4.01, 1.78, 7.4], [3.07, 9.91, 4.22], [0.3, 8.63, 10.03], [9.47, 1.55, 7.22], [0.02, 7.6, 2.47], [0.59, 9.17, 7.46], [4.69, 7.68, 6.79], [0.45, 2.82, 9.37], [2.57, 3.89, 0.34], [1.73, 6.16, 4.64], [7.88, 2.38, 3.62], [8.62, 4.74, 9.64], [3.86, 0.43, 1.86], [4.27, 2.17, 9.95], [7.08, 4.81, 4.22], [6.0, 0.6, 8.93], [9.67, 7.24, 6.09]], "P": [[6.52, 7.44, 2.46], [3.34, 7.91, 5.09], [0.34, 0.57, 9.15], [5.28, 5.73, 3.08], [9.01, 8.24, 4.3], [6.44, 8.28, 5.59], [5.85, 2.74, 8.36], [7.48, 0.54, 7.22], [3.65, 5.87, 0.26], [1.44, 6.71, 6.82], [4.02, 8.7, 0.63], [6.23, 1.96, 5.08], [4.57, 9.48, 7.97], [4.01, 2.78, 1.85], [5.1, 9.9, 3.68], [8.66, 8.14, 7.68], [1.4, 0.31, 2.96], [2.14, 6.99, 2.6], [9.58, 1.48, 4.98], [6.64, 8.88, 9.78], [7.65, 0.59, 2.38], [9.51, 6.6, 0.58], [9.34, 3.78, 7.83], [8.34, 5.4, 6.0]]}}, "density": {"method": "The volume that VASP's r²SCAN gave after the learned potential's quench.", "known_error": "Against 31 measured amorphous metals it was 3% high on average, and its root-mean-square error in a change was 9%.", "g_per_cm3": 6.35}}